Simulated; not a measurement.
{"material": "In₀.₆₈₇₅Al₀.₃₁₂₅P₀.₈₇₅Sb₀.₁₂₅/MgS₀.₂₅Se₀.₄₃₇₅Te₀.₃₁₂₅ on InP(110)", "family": "junctions between semiconductors of different families", "design": {"substrate": "InP", "face": "110", "first": "In0.6875Al0.3125P0.875Sb0.125", "second": "MgS0.25Se0.4375Te0.3125"}, "junction": "In₀.₆₈₇₅Al₀.₃₁₂₅P₀.₈₇₅Sb₀.₁₂₅/MgS₀.₂₅Se₀.₄₃₇₅Te₀.₃₁₂₅ on InP(110)", "substrate": "InP", "face": "110", "method": "VASP. Each layer is strained to the substrate's lattice and relaxed in r²SCAN+rVV10. Its band edges are HSE06's, plus the shift that spin–orbit coupling gives the valence edge in r²SCAN. A superlattice of the two, relaxed in r²SCAN, lines them up. An alloy's conduction edge is the centre of its lowest unfolded valley. Its valence edge comes from the centre of its cell's three top levels, split again by the standard three-band formula, with its parents' calculated splitting under this strain and the cell's own strength of spin–orbit coupling.", "check_against_measurements": {"summary": "Against 14 measured junctions between families, the barrier for holes missed by 0.38 eV on average and by up to 0.75. Ten have germanium or its tin alloy as one side, six of them from one laboratory, and all ten steps came out too large in size. Only two join a III–V to a II–VI, and both came out about 0.2 eV too small. The other two, with silicon and copper chloride, came out 0.6 eV too small, and silicon-rich layers were left out of these rules after that was seen. Ten were measured on (001), where the offset depends on the interface's make-up, and all were calculated on (110). Barriers for electrons missed by 0.34 on average, their changes were no better than predicting none, and the gaps weren't scored.", "properties": {"barrier for holes": {"bar": "missed, with values 0.38 eV off on average against a bar of 0.34, though its error in a change is 0.17 where predicting no change has 0.49", "least_change_taken_as_resolved": "0.65 eV"}}, "failed": {"barrier for electrons": "an error in a change of 0.34 eV, against a bar of 0.17 and 0.33 for predicting no change"}}, "limits": "The atoms are at rest and the interfaces abrupt. Each layer is taken as coherent and uniform, whether or not it could be grown so. This method's gaps are mostly too small, by up to about 0.3 eV in cubic III–V compounds, 0.5 in cubic II–VI ones and 0.9 in ZnO, so it can close a narrow gap that is really open. Real interfaces between families mix and dope each other, which is left out. Against the centre of the top levels in cells of 256 atoms, in r²SCAN without spin–orbit coupling, an alloy's valence edge was mostly within 0.04 eV, but up to 0.12 too low in alloys of very unlike anions, whose highest, partly localised level lay up to 0.18 above it. The small cell also mixes the valleys, so the conduction edge can lie 0.3 eV above the cell's lowest level, and is then uncertain by about 0.1.", "definition": "A barrier is the step in energy that a carrier meets in passing from the first layer into the second, as the mean of the superlattice's two interfaces. For electrons it is the second layer's conduction edge less the first's, and for holes the first layer's valence edge less the second's.", "barriers_eV": {"HSE06": {"electrons": 0.511, "holes": 0.917}, "HSE06 with spin–orbit coupling": {"electrons": 0.511, "holes": 0.867}}, "alignment_as_calculated": "of type I, with both carriers in the first layer, though its smaller barrier is near enough to zero for the method's error to change the type", "first_layer": {"material": "In0.6875Al0.3125P0.875Sb0.125", "cell": "one special quasirandom structure of 32 atoms", "unstrained_a_by_Vegards_law_A": 5.836, "mean_strain_in_plane_percent": 0.84, "strain_along_growth_axis_percent": -0.55, "mean_tensile_stress_in_plane_GPa": 1.5, "mean_bond_lengths_A": {"Al–P": 2.415, "Al–Sb": 2.616, "In–P": 2.563, "In–Sb": 2.744}, "band_gap_eV": {"HSE06": 1.525, "HSE06 with spin–orbit coupling": 1.454}, "HSE06_valleys_above_conduction_edge_eV": {"Γ": [0.0], "X": [0.51, 0.52, 0.47], "L": [0.49, 0.5, 0.58, 0.6], "Δ": [0.57, 0.59, 0.55]}, "splitting_of_top_two_valence_bands_from_its_parents_under_this_strain_eV": 0.066, "small_cells_own_highest_level_above_the_valence_edge_eV": 0.054, "structure_before_relaxing": {"cell_A": [[8.323, 0.0, 0.0], [0.0, 11.77, 0.0], [0.0, 0.0, 8.212]], "symbols": ["In", "P", "In", "P", "In", "P", "In", "P", "In", "P", "Al", "Sb", "In", "P", "Al", "P", "In", "P", "In", "P", "Al", "Sb", "In", "P", "Al", "P", "Al", "P", "In", "P", "In", "P"], "positions_A": [[0.0, 0.0, 1.027], [0.0, 1.471, 3.08], [2.081, 2.942, 3.08], [2.081, 4.414, 1.027], [0.0, 0.0, 5.133], [0.0, 1.471, 7.186], [2.081, 2.942, 7.186], [2.081, 4.414, 5.133], [0.0, 5.885, 1.027], [0.0, 7.356, 3.08], [2.081, 8.828, 3.08], [2.081, 10.299, 1.027], [0.0, 5.885, 5.133], [0.0, 7.356, 7.186], [2.081, 8.828, 7.186], [2.081, 10.299, 5.133], [4.161, 0.0, 1.027], [4.161, 1.471, 3.08], [6.242, 2.942, 3.08], [6.242, 4.414, 1.027], [4.161, 0.0, 5.133], [4.161, 1.471, 7.186], [6.242, 2.942, 7.186], [6.242, 4.414, 5.133], [4.161, 5.885, 1.027], [4.161, 7.356, 3.08], [6.242, 8.828, 3.08], [6.242, 10.299, 1.027], [4.161, 5.885, 5.133], [4.161, 7.356, 7.186], [6.242, 8.828, 7.186], [6.242, 10.299, 5.133]]}, "structure_after_relaxing": {"cell_A": [[8.323, 0.0, 0.0], [0.0, 11.77, 0.0], [0.0, 0.0, 8.208]], "symbols": ["In", "P", "In", "P", "In", "P", "In", "P", "In", "P", "Al", "Sb", "In", "P", "Al", "P", "In", "P", "In", "P", "Al", "Sb", "In", "P", "Al", "P", "Al", "P", "In", "P", "In", "P"], "positions_A": [[-0.105, 0.044, 1.035], [-0.017, 1.515, 3.092], [2.111, 2.932, 3.078], [2.176, 4.553, 1.076], [0.009, -0.081, 5.106], [-0.031, 1.503, 7.162], [2.002, 3.05, 7.208], [2.063, 4.472, 5.101], [0.022, 5.997, 1.066], [-0.017, 7.531, 3.115], [2.094, 8.684, 3.194], [2.051, 10.112, 1.016], [-0.002, 5.951, 5.088], [0.082, 7.439, 7.142], [2.118, 8.695, 7.026], [2.169, 10.143, 5.092], [4.278, -0.085, 1.184], [4.171, 1.394, 3.222], [6.205, 2.974, 3.098], [6.148, 4.59, 1.064], [4.156, -0.224, 4.977], [4.18, 1.363, 7.072], [6.309, 3.096, 7.189], [6.254, 4.511, 5.108], [4.142, 5.964, 1.048], [4.18, 7.419, 3.0], [6.235, 8.788, 3.081], [6.282, 10.161, 1.144], [4.158, 5.929, 5.108], [4.081, 7.326, 7.256], [6.207, 8.809, 7.173], [6.161, 10.224, 5.002]]}}, "second_layer": {"material": "MgS0.25Se0.4375Te0.3125", "cell": "one special quasirandom structure of 32 atoms", "unstrained_a_by_Vegards_law_A": 6.024, "mean_strain_in_plane_percent": -2.31, "strain_along_growth_axis_percent": 2.1, "mean_tensile_stress_in_plane_GPa": -1.7, "mean_bond_lengths_A": {"Mg–S": 2.474, "Mg–Se": 2.562, "Mg–Te": 2.73}, "band_gap_eV": {"HSE06": 2.952, "HSE06 with spin–orbit coupling": 2.831}, "HSE06_valleys_above_conduction_edge_eV": {"Γ": [0.0], "X": [0.46, 0.46, 0.36], "Δ": [0.64, 0.64, 0.55], "L": [1.52, 1.52, 1.28, 1.28]}, "splitting_of_top_two_valence_bands_from_its_parents_under_this_strain_eV": 0.146, "small_cells_own_highest_level_above_the_valence_edge_eV": 0.096, "structure_before_relaxing": {"cell_A": [[8.323, 0.0, 0.0], [0.0, 11.77, 0.0], [0.0, 0.0, 8.639]], "symbols": ["Mg", "Se", "Mg", "S", "Mg", "Se", "Mg", "Te", "Mg", "Te", "Mg", "S", "Mg", "Se", "Mg", "S", "Mg", "S", "Mg", "Se", "Mg", "Se", "Mg", "Se", "Mg", "Te", "Mg", "Se", "Mg", "Te", "Mg", "Te"], "positions_A": [[0.0, 0.0, 1.08], [0.0, 1.471, 3.24], [2.081, 2.942, 3.24], [2.081, 4.414, 1.08], [0.0, 0.0, 5.4], [0.0, 1.471, 7.559], [2.081, 2.942, 7.559], [2.081, 4.414, 5.4], [0.0, 5.885, 1.08], [0.0, 7.356, 3.24], [2.081, 8.828, 3.24], [2.081, 10.299, 1.08], [0.0, 5.885, 5.4], [0.0, 7.356, 7.559], [2.081, 8.828, 7.559], [2.081, 10.299, 5.4], [4.161, 0.0, 1.08], [4.161, 1.471, 3.24], [6.242, 2.942, 3.24], [6.242, 4.414, 1.08], [4.161, 0.0, 5.4], [4.161, 1.471, 7.559], [6.242, 2.942, 7.559], [6.242, 4.414, 5.4], [4.161, 5.885, 1.08], [4.161, 7.356, 3.24], [6.242, 8.828, 3.24], [6.242, 10.299, 1.08], [4.161, 5.885, 5.4], [4.161, 7.356, 7.559], [6.242, 8.828, 7.559], [6.242, 10.299, 5.4]]}, "structure_after_relaxing": {"cell_A": [[8.323, 0.0, 0.0], [0.0, 11.77, 0.0], [0.0, 0.0, 8.699]], "symbols": ["Mg", "Se", "Mg", "S", "Mg", "Se", "Mg", "Te", "Mg", "Te", "Mg", "S", "Mg", "Se", "Mg", "S", "Mg", "S", "Mg", "Se", "Mg", "Se", "Mg", "Se", "Mg", "Te", "Mg", "Se", "Mg", "Te", "Mg", "Te"], "positions_A": [[0.072, 0.02, 1.1], [0.02, 1.434, 3.216], [2.135, 2.838, 3.06], [2.065, 4.278, 1.082], [0.173, 0.149, 5.433], [0.031, 1.414, 7.662], [2.085, 2.887, 7.787], [2.056, 4.248, 5.421], [0.062, 5.713, 0.986], [0.054, 7.33, 3.211], [2.077, 9.173, 3.269], [2.079, 10.392, 1.086], [-0.113, 5.916, 5.551], [0.054, 7.359, 7.675], [1.972, 9.113, 7.61], [2.085, 10.413, 5.443], [4.099, 0.035, 1.142], [4.136, 1.427, 3.205], [6.185, 2.837, 3.249], [6.253, 4.251, 1.074], [3.987, 0.198, 5.379], [4.13, 1.404, 7.664], [6.237, 2.84, 7.613], [6.269, 4.234, 5.44], [4.097, 5.641, 1.078], [4.117, 7.352, 3.207], [6.256, 8.993, 3.133], [6.249, 10.438, 1.069], [4.278, 5.809, 5.438], [4.094, 7.367, 7.66], [6.341, 8.877, 7.765], [6.234, 10.403, 5.471]]}}, "superlattice_before_relaxing": {"cell_A": [[8.323, 0.0, 0.0], [0.0, 11.77, 0.0], [0.0, 0.0, 33.813]], "symbols": ["In", "P", "In", "P", "In", "P", "In", "P", "In", "P", "Al", "Sb", "In", "P", "Al", "P", "In", "P", "In", "P", "Al", "Sb", "In", "P", "Al", "P", "Al", "P", "In", "P", "In", "P", "In", "P", "In", "P", "In", "P", "In", "P", "In", "P", "Al", "Sb", "In", "P", "Al", "P", "In", "P", "In", "P", "Al", "Sb", "In", "P", "Al", "P", "Al", "P", "In", "P", "In", "P", "Mg", "Se", "Mg", "S", "Mg", "Se", "Mg", "Te", "Mg", "Te", "Mg", "S", "Mg", "Se", "Mg", "S", "Mg", "S", "Mg", "Se", "Mg", "Se", "Mg", "Se", "Mg", "Te", "Mg", "Se", "Mg", "Te", "Mg", "Te", "Mg", "Se", "Mg", "S", "Mg", "Se", "Mg", "Te", "Mg", "Te", "Mg", "S", "Mg", "Se", "Mg", "S", "Mg", "S", "Mg", "Se", "Mg", "Se", "Mg", "Se", "Mg", "Te", "Mg", "Se", "Mg", "Te", "Mg", "Te"], "positions_A": [[8.218, 0.044, 1.035], [8.306, 1.515, 3.092], [2.111, 2.932, 3.078], [2.176, 4.553, 1.076], [0.009, 11.689, 5.106], [8.292, 1.503, 7.162], [2.002, 3.05, 7.208], [2.063, 4.472, 5.101], [0.022, 5.997, 1.066], [8.305, 7.531, 3.115], [2.094, 8.684, 3.194], [2.051, 10.112, 1.016], [8.32, 5.951, 5.088], [0.082, 7.439, 7.142], [2.118, 8.695, 7.026], [2.169, 10.143, 5.092], [4.278, 11.685, 1.184], [4.171, 1.394, 3.222], [6.205, 2.974, 3.098], [6.148, 4.59, 1.064], [4.156, 11.546, 4.977], [4.18, 1.363, 7.072], [6.309, 3.096, 7.189], [6.254, 4.511, 5.108], [4.142, 5.964, 1.048], [4.18, 7.419, 3.0], [6.235, 8.788, 3.081], [6.282, 10.161, 1.144], [4.158, 5.929, 5.108], [4.081, 7.326, 7.256], [6.207, 8.809, 7.173], [6.161, 10.224, 5.002], [8.218, 0.044, 9.242], [8.306, 1.515, 11.3], [2.111, 2.932, 11.286], [2.176, 4.553, 9.284], [0.009, 11.689, 13.314], [8.292, 1.503, 15.37], [2.002, 3.05, 15.416], [2.063, 4.472, 13.309], [0.022, 5.997, 9.274], [8.305, 7.531, 11.323], [2.094, 8.684, 11.402], [2.051, 10.112, 9.224], [8.32, 5.951, 13.296], [0.082, 7.439, 15.35], [2.118, 8.695, 15.234], [2.169, 10.143, 13.3], [4.278, 11.685, 9.392], [4.171, 1.394, 11.43], [6.205, 2.974, 11.306], [6.148, 4.59, 9.272], [4.156, 11.546, 13.185], [4.18, 1.363, 15.28], [6.309, 3.096, 15.397], [6.254, 4.511, 13.315], [4.142, 5.964, 9.256], [4.18, 7.419, 11.207], [6.235, 8.788, 11.289], [6.282, 10.161, 9.351], [4.158, 5.929, 13.315], [4.081, 7.326, 15.464], [6.207, 8.809, 15.38], [6.161, 10.224, 13.21], [0.072, 0.02, 17.515], [0.02, 1.434, 19.632], [2.135, 2.838, 19.475], [2.065, 4.278, 17.497], [0.173, 0.149, 21.849], [0.031, 1.414, 24.077], [2.085, 2.887, 24.203], [2.056, 4.248, 21.837], [0.062, 5.713, 17.402], [0.054, 7.33, 19.627], [2.077, 9.173, 19.685], [2.079, 10.392, 17.502], [8.21, 5.916, 21.967], [0.054, 7.359, 24.091], [1.972, 9.113, 24.025], [2.085, 10.413, 21.858], [4.099, 0.035, 17.557], [4.136, 1.427, 19.62], [6.185, 2.837, 19.664], [6.253, 4.251, 17.49], [3.987, 0.198, 21.794], [4.13, 1.404, 24.079], [6.237, 2.84, 24.028], [6.269, 4.234, 21.856], [4.097, 5.641, 17.494], [4.117, 7.352, 19.623], [6.256, 8.993, 19.548], [6.249, 10.438, 17.484], [4.278, 5.809, 21.853], [4.094, 7.367, 24.076], [6.341, 8.877, 24.181], [6.234, 10.403, 21.886], [0.072, 0.02, 26.214], [0.02, 1.434, 28.33], [2.135, 2.838, 28.174], [2.065, 4.278, 26.196], [0.173, 0.149, 30.547], [0.031, 1.414, 32.776], [2.085, 2.887, 32.901], [2.056, 4.248, 30.535], [0.062, 5.713, 26.1], [0.054, 7.33, 28.326], [2.077, 9.173, 28.383], [2.079, 10.392, 26.2], [8.21, 5.916, 30.665], [0.054, 7.359, 32.789], [1.972, 9.113, 32.724], [2.085, 10.413, 30.557], [4.099, 0.035, 26.256], [4.136, 1.427, 28.319], [6.185, 2.837, 28.363], [6.253, 4.251, 26.188], [3.987, 0.198, 30.493], [4.13, 1.404, 32.778], [6.237, 2.84, 32.727], [6.269, 4.234, 30.555], [4.097, 5.641, 26.192], [4.117, 7.352, 28.321], [6.256, 8.993, 28.247], [6.249, 10.438, 26.183], [4.278, 5.809, 30.552], [4.094, 7.367, 32.774], [6.341, 8.877, 32.879], [6.234, 10.403, 30.585]]}, "superlattice_after_relaxing": {"cell_A": [[8.323, 0.0, 0.0], [0.0, 11.77, 0.0], [0.0, 0.0, 33.813]], "symbols": ["In", "P", "In", "P", "In", "P", "In", "P", "In", "P", "Al", "Sb", "In", "P", "Al", "P", "In", "P", "In", "P", "Al", "Sb", "In", "P", "Al", "P", "Al", "P", "In", "P", "In", "P", "In", "P", "In", "P", "In", "P", "In", "P", "In", "P", "Al", "Sb", "In", "P", "Al", "P", "In", "P", "In", "P", "Al", "Sb", "In", "P", "Al", "P", "Al", "P", "In", "P", "In", "P", "Mg", "Se", "Mg", "S", "Mg", "Se", "Mg", "Te", "Mg", "Te", "Mg", "S", "Mg", "Se", "Mg", "S", "Mg", "S", "Mg", "Se", "Mg", "Se", "Mg", "Se", "Mg", "Te", "Mg", "Se", "Mg", "Te", "Mg", "Te", "Mg", "Se", "Mg", "S", "Mg", "Se", "Mg", "Te", "Mg", "Te", "Mg", "S", "Mg", "Se", "Mg", "S", "Mg", "S", "Mg", "Se", "Mg", "Se", "Mg", "Se", "Mg", "Te", "Mg", "Se", "Mg", "Te", "Mg", "Te"], "positions_A": [[8.236, -0.003, 1.21], [8.312, 1.577, 3.163], [2.117, 2.985, 3.149], [2.197, 4.542, 1.13], [0.01, 11.742, 5.158], [8.29, 1.572, 7.196], [1.999, 3.116, 7.243], [2.058, 4.547, 5.15], [0.006, 5.88, 1.202], [8.303, 7.605, 3.093], [2.104, 8.769, 3.157], [2.056, 10.113, 0.898], [8.319, 6.039, 5.104], [0.08, 7.516, 7.171], [2.117, 8.773, 7.062], [2.167, 10.194, 5.099], [4.246, 11.724, 1.124], [4.166, 1.426, 3.188], [6.2, 3.009, 3.138], [6.131, 4.528, 1.064], [4.154, 11.596, 4.97], [4.175, 1.426, 7.07], [6.304, 3.165, 7.222], [6.256, 4.577, 5.136], [4.164, 5.875, 1.279], [4.184, 7.486, 3.066], [6.222, 8.877, 3.102], [6.257, 10.221, 1.161], [4.157, 5.997, 5.167], [4.077, 7.405, 7.298], [6.202, 8.884, 7.208], [6.162, 10.281, 5.041], [8.22, 0.126, 9.278], [8.296, 1.616, 11.321], [2.11, 3.018, 11.305], [2.177, 4.63, 9.307], [0.015, 11.752, 13.299], [8.346, 1.43, 15.403], [2.005, 2.958, 15.234], [2.062, 4.586, 13.32], [0.022, 6.071, 9.306], [8.297, 7.599, 11.363], [2.089, 8.756, 11.476], [2.052, 10.186, 9.285], [8.33, 6.086, 13.395], [0.125, 7.536, 15.493], [2.104, 8.882, 15.403], [2.161, 10.228, 13.38], [4.274, 11.779, 9.424], [4.177, 1.488, 11.473], [6.205, 3.096, 11.368], [6.143, 4.669, 9.306], [4.144, 11.634, 13.234], [4.141, 1.274, 15.442], [6.323, 2.909, 15.304], [6.252, 4.607, 13.429], [4.138, 6.041, 9.284], [4.179, 7.5, 11.217], [6.231, 8.87, 11.294], [6.278, 10.25, 9.37], [4.146, 6.06, 13.344], [4.034, 7.49, 15.451], [6.22, 8.798, 15.272], [6.158, 10.314, 13.191], [0.106, -0.054, 17.409], [0.048, 1.366, 19.542], [2.139, 2.83, 19.372], [2.07, 4.34, 17.423], [0.173, 0.139, 21.8], [0.025, 1.366, 24.053], [2.088, 2.831, 24.187], [2.064, 4.15, 21.797], [0.087, 5.818, 17.364], [0.051, 7.237, 19.713], [2.041, 9.071, 19.704], [2.067, 10.18, 17.435], [8.214, 5.793, 22.01], [0.062, 7.303, 24.076], [1.994, 9.037, 23.95], [2.076, 10.382, 21.821], [4.082, -0.16, 17.746], [4.124, 1.384, 19.658], [6.2, 2.769, 19.61], [6.252, 4.369, 17.55], [3.983, 0.155, 21.809], [4.135, 1.354, 24.082], [6.233, 2.796, 24.023], [6.267, 4.137, 21.829], [4.078, 5.776, 17.298], [4.105, 7.292, 19.59], [6.272, 8.886, 19.549], [6.277, 10.33, 17.473], [4.281, 5.718, 21.805], [4.11, 7.284, 24.032], [6.344, 8.817, 24.13], [6.241, 10.37, 21.848], [0.057, -0.068, 26.161], [0.025, 1.344, 28.282], [2.127, 2.769, 28.123], [2.069, 4.237, 26.17], [0.162, 0.182, 30.583], [-0.023, 1.522, 32.813], [2.111, 2.94, 33.012], [2.06, 4.105, 30.514], [0.074, 5.684, 26.092], [0.058, 7.28, 28.327], [2.059, 9.149, 28.273], [2.075, 10.324, 26.103], [8.192, 5.73, 30.581], [-0.003, 7.226, 32.644], [1.981, 8.827, 32.279], [2.078, 10.428, 30.395], [4.096, -0.048, 26.219], [4.131, 1.354, 28.258], [6.19, 2.726, 28.273], [6.26, 4.222, 26.163], [4.006, 0.184, 30.459], [4.179, 1.464, 32.728], [6.208, 3.034, 32.814], [6.256, 4.097, 30.46], [4.097, 5.606, 26.195], [4.097, 7.305, 28.359], [6.253, 8.935, 28.272], [6.24, 10.337, 26.169], [4.283, 5.656, 30.529], [4.176, 7.206, 32.782], [6.369, 8.857, 32.892], [6.247, 10.382, 30.601]]}, "run_times": ["r²SCAN+rVV10 relaxation of a strained layer in VASP, 2 runs (32 atoms): 1,387 to 3,975 s each on 16 vCPUs (AMD EPYC).", "r²SCAN and HSE06 levels of a strained layer in VASP, 2 runs (32 atoms): 870 to 2,089 s each on 16 vCPUs (AMD EPYC, Intel Xeon).", "r²SCAN levels of a strained layer, without and with spin–orbit coupling, in VASP, 2 runs (32 atoms): 409 to 995 s each on 16 vCPUs (AMD EPYC).", "r²SCAN relaxation of the superlattice in VASP (128 atoms): 2,656 s on 60 vCPUs (AMD EPYC)."]}